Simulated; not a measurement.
{"material": "Pm-3m CuAu₃(100) on Cmcm Nb₂B₃(010)", "family": "joints between two conductors", "design": {"substrate": "Nb2B3", "film": "CuAu3", "fit": 1}, "method": "One abrupt interface between two stoichiometric slabs in vacuum, at 0 K, with the film strained to the substrate. Indices are on the axes of each space group's standard setting. Each crystal was relaxed beforehand in r²SCAN+rVV10 in VASP. The learned potential PET-MAD ranked its faces and endings, and with D3 chose the arrangement, and but for magnetic metals and some other magnets set the film's thinning and inner displacements and each slab's far face, which DFT holds as they are. r²SCAN+rVV10 in our DFT code (PAW, 480 eV, dipole correction) relaxed up to 6 Å on each side of the interface, and the same atoms of each slab alone, for up to three pairs of endings. The values are those of the pair with the highest work of separation less the cost of its two cuts, which is the potential's less what the bare slabs gain in DFT.", "check_against_measurements": {"summary": "The works were compared with published values for 30 pairs. The 6 pairs of solid elements, whose values rest on estimated surface energies, were 0.27 J/m² off (root mean square), but the 24 of a metal on a carbide, nitride or boride, mostly measured as liquid drops and then raised by 28% (the median by which the solid metals' calculated surface energies exceed their liquids' measured surface tensions), were 1.3 J/m² too high on average, and their differences hardly beat predicting none (1.15 against 1.26 J/m²). The work functions of 41 faces, nearly all of elements, were 0.31 eV off, and 0.11 eV too low on average. Works between other compounds, and the distance, are unchecked. About a fifth of the library was added after this comparison: most of its magnets, ordered alloys and semimetals, every crystal of over 24 atoms, and those with Pr, Nd or a noble gas.", "properties": {"work of separation": {"bar": "missed, with an error in a change of 1.18 J/m², against a bar of 0.45 and 1.44 for predicting no change", "least_change_taken_as_resolved": "1.45 J/m²"}, "contact potential": {"bar": "missed, with an error in a change of 0.41 eV, against a bar of 0.30 and 0.82 for predicting no change", "least_change_taken_as_resolved": "0.45 eV"}}}, "warnings": ["Nothing tests how far the two crystals would react in time, or whether this interface could be grown. Other faces, endings or oxygen contents can give very different values."], "caution": "Some of these results are doubtful; see the notes after them.", "substrate": {"formula": "Nb2B3", "space_group": "Cmcm", "lattice_lengths_A": [3.302, 19.476, 3.123], "face": "(010)", "cells_in_the_ending": 1, "outer_planes_before_relaxing": "Nb, B at 0.7 Å, B at 1.7 Å, Nb at 2.6 Å", "on_the_relaxed_bare_face": "each element's outermost atom lies at a depth of 0.0 Å for Nb and 0.7 Å for B", "bare_work_function_eV": 4.17}, "film": {"formula": "CuAu3", "space_group": "Pm-3m", "lattice_lengths_A": [3.999, 3.999, 3.999], "face": "(100)", "cells_in_the_ending": 1, "outer_planes_before_relaxing": "CuAu, Au₂ at 2.0 Å", "on_the_relaxed_bare_face": "each element's outermost atom lies at a depth of 0.0 Å for Au and 0.2 Å for Cu", "note": "The lattice lengths are the unstrained crystal's, and the bare levels the strained film's.", "bare_work_function_eV": 4.91}, "fit": "5 cells of CuAu₃(100) on 8 of Nb₂B₃(010), with [02-1] along [101], in 82.5 Å² and 220 atoms; the film is strained by +4.4% and −1.2% in the plane and −2.1% along its normal", "values": {"work_of_separation_J_per_m2": 3.75, "shortest_distance_across_A": 2.24, "contact_potential_eV": 0.74}, "standard_errors": {}, "definitions": {"work_of_separation_J_per_m2": "The energy to part the interface into two relaxed slabs, with the film still strained.", "shortest_distance_across_A": "The shortest distance between an atom of the substrate and one of the film.", "contact_potential_eV": "The film's work function less the substrate's, on the bare faces that join."}, "search": ["the learned potential PET-MAD, with D3's dispersion, relaxed 32 placings of 2 pairs of endings, and has a work of separation of 3.85 J/m² for this one", "Nb₂B₃ ends, before relaxing and in one cell of its face, in Nb, B at 0.7 Å, B at 1.7 Å, Nb at 2.6 Å", "CuAu₃ ends, before relaxing and in one cell of its face, in CuAu, Au₂ at 2.0 Å"], "other_endings": ["in the same DFT with CuAu₃ ending in Au₂, CuAu at 2.0 Å, which ranks 0.44 J/m² behind: contact potential +0.88 eV and work of separation 3.31 J/m², with a bare work function of 5.05 eV for CuAu₃ and Au–Nb nearest across (its joined cell's furthest atom, of Au, moved 0.42 Å)"], "bonding": "shortest distance across 2.24 Å (Cu–B, the film's atom first); contacts within 1.17 times their covalent radii and 0.7 Å of both atoms' shortest: Cu–B 4.8 per nm² at 2.24–2.32 Å, Au–B 1.2 per nm² at 2.46 Å, Cu–Nb 20.6 per nm² at 2.61–3.00 Å, Au–Nb 24.2 per nm² at 2.73–3.23 Å", "structure": {"cell_A": [[6.247, 6.603, 0.0], [-6.247, 6.603, 0.0], [0.0, 0.0, 43.2]], "symbols": "Nb B B Nb B B Nb B B Nb Nb B B Nb B B Nb B B Nb Nb B B Nb B B Nb B B Nb Nb B B Nb B B Nb B B Nb Nb B B Nb B B Nb B B Nb Nb B B Nb B B Nb B B Nb Nb B B Nb B B Nb B B Nb Nb B B Nb B B Nb B B Nb Nb B B Nb B B Nb B B Nb Nb B B Nb B B Nb B B Nb Nb B B Nb B B Nb B B Nb Nb B B Nb B B Nb B B Nb Nb B B Nb B B Nb B B Nb Nb B B Nb B B Nb B B Nb Nb B B Nb B B Nb B B Nb Nb B B Nb B B Nb B B Nb Au Au Cu Au Au Au Cu Au Au Au Cu Au Au Au Cu Au Au Au Cu Au Au Au Cu Au Au Au Cu Au Au Au Cu Au Au Au Cu Au Au Au Cu Au Au Au Cu Au Au Au Cu Au Au Au Cu Au Au Au Cu Au Au Au Cu Au", "substrate_atoms": 160, "positions_from_the_learned_potential_A": [[-2.34, 4.95, 6.9], [-0.78, 6.6, 7.6], [-2.34, 6.6, 8.54], [-0.78, 4.95, 9.45], [-2.34, 6.6, 10.34], [-0.78, 6.6, 11.23], [-2.34, 4.95, 12.11], [-0.78, 6.6, 13.02], [-2.34, 6.6, 13.98], [-0.78, 4.95, 14.71], [-2.34, 6.6, 16.56], [-0.78, 4.95, 17.29], [-2.34, 4.95, 18.25], [-0.78, 6.6, 19.16], [-2.35, 4.95, 20.04], [-0.78, 4.95, 20.93], [-2.34, 3.3, 21.83], [-0.78, 4.95, 22.73], [-2.35, 4.95, 23.66], [-0.76, 3.33, 24.41], [-2.34, 8.25, 6.9], [-0.78, 9.9, 7.6], [-2.34, 9.9, 8.54], [-0.78, 8.25, 9.45], [-2.34, 9.9, 10.34], [-0.78, 9.9, 11.23], [-2.34, 8.25, 12.11], [-0.78, 9.91, 13.02], [-2.34, 9.91, 13.98], [-0.78, 8.25, 14.71], [-2.34, 9.91, 16.56], [-0.78, 8.25, 17.29], [-2.34, 8.25, 18.25], [-0.78, 9.91, 19.16], [-2.34, 8.25, 20.04], [-0.78, 8.25, 20.93], [-2.35, 6.61, 21.82], [-0.78, 8.25, 22.75], [-2.34, 8.27, 23.62], [-0.82, 6.58, 24.4], [0.78, 1.65, 6.9], [2.34, 3.3, 7.6], [0.78, 3.3, 8.54], [-3.9, 8.25, 9.45], [0.78, 3.3, 10.34], [2.34, 3.3, 11.23], [0.78, 1.65, 12.11], [2.34, 3.3, 13.02], [0.78, 3.3, 13.98], [-3.9, 8.25, 14.71], [0.78, 3.3, 16.56], [-3.9, 8.25, 17.29], [0.78, 1.65, 18.25], [2.34, 3.3, 19.16], [0.78, 1.65, 20.04], [-3.9, 8.26, 20.93], [-5.47, 6.61, 21.83], [-3.9, 8.27, 22.75], [0.78, 1.66, 23.62], [-3.87, 6.61, 24.4], [0.78, 4.95, 6.9], [2.34, 6.6, 7.6], [0.78, 6.6, 8.54], [2.34, 4.95, 9.45], [0.78, 6.6, 10.34], [2.34, 6.6, 11.23], [0.78, 4.95, 12.11], [2.34, 6.6, 13.02], [0.78, 6.6, 13.98], [2.34, 4.95, 14.71], [0.78, 6.6, 16.56], [2.34, 4.95, 17.29], [0.78, 4.95, 18.25], [2.34, 6.6, 19.16], [0.78, 4.95, 20.04], [2.34, 4.95, 20.93], [0.78, 3.3, 21.82], [2.35, 4.94, 22.74], [0.79, 4.95, 23.61], [2.33, 3.32, 24.45], [0.78, 8.25, 6.9], [2.34, 9.9, 7.6], [0.78, 9.9, 8.54], [2.34, 8.25, 9.45], [0.78, 9.9, 10.34], [2.34, 9.9, 11.23], [0.78, 8.25, 12.11], [2.34, 9.91, 13.02], [0.78, 9.91, 13.98], [2.34, 8.25, 14.71], [0.78, 9.91, 16.56], [2.34, 8.25, 17.29], [0.78, 8.25, 18.25], [2.34, 9.91, 19.16], [0.78, 8.25, 20.04], [2.34, 8.25, 20.93], [0.78, 6.6, 21.83], [2.34, 8.24, 22.75], [0.79, 8.23, 23.68], [2.4, 6.58, 24.41], [0.78, 11.55, 6.9], [-3.9, 6.6, 7.6], [-5.47, 6.6, 8.54], [-3.9, 4.95, 9.45], [-5.47, 6.6, 10.34], [-3.9, 6.6, 11.23], [0.78, 11.56, 12.11], [-3.9, 6.6, 13.02], [-5.47, 6.6, 13.98], [-3.9, 4.95, 14.71], [-5.47, 6.6, 16.56], [-3.9, 4.95, 17.29], [0.78, 11.56, 18.25], [-3.9, 6.6, 19.16], [0.78, 11.55, 20.04], [-3.91, 4.95, 20.93], [0.78, 9.9, 21.83], [-3.91, 4.96, 22.74], [0.78, 11.56, 23.67], [2.34, 9.91, 24.39], [3.91, 4.95, 6.9], [5.47, 6.6, 7.6], [3.9, 6.6, 8.54], [-0.78, 11.55, 9.45], [3.9, 6.6, 10.34], [5.46, 6.6, 11.23], [3.9, 4.95, 12.11], [5.47, 6.6, 13.02], [3.9, 6.6, 13.98], [-0.78, 11.56, 14.71], [3.9, 6.6, 16.56], [-0.78, 11.56, 17.29], [3.9, 4.95, 18.25], [5.47, 6.6, 19.16], [3.91, 4.95, 20.04], [-0.78, 11.55, 20.93], [-2.34, 9.9, 21.83], [-0.78, 11.55, 22.75], [3.91, 4.94, 23.61], [-0.73, 9.9, 24.42], [3.91, 8.25, 6.9], [-0.78, 3.3, 7.6], [-2.34, 3.3, 8.54], [-0.78, 1.65, 9.45], [-2.34, 3.3, 10.34], [-0.78, 3.3, 11.23], [3.9, 8.25, 12.11], [-0.78, 3.3, 13.02], [-2.34, 3.3, 13.98], [-0.78, 1.65, 14.71], [-2.34, 3.3, 16.56], [-0.78, 1.65, 17.29], [3.9, 8.25, 18.25], [-0.78, 3.3, 19.16], [3.9, 8.25, 20.04], [-0.78, 1.65, 20.93], [3.9, 6.6, 21.82], [-0.78, 1.66, 22.75], [3.91, 8.27, 23.68], [5.41, 6.6, 24.4], [5.21, 6.66, 36.26], [2.72, 5.34, 36.3], [3.34, 7.33, 34.4], [-1.66, 11.28, 34.35], [5.21, 6.66, 32.41], [2.71, 5.34, 32.41], [3.29, 7.34, 30.45], [4.54, 4.85, 30.41], [5.24, 6.77, 27.89], [2.66, 5.59, 28.45], [3.98, 8.28, 26.01], [4.12, 4.85, 26.23], [-3.53, 5.34, 36.26], [0.22, 10.63, 36.3], [-5.41, 6.01, 34.4], [2.09, 9.96, 34.35], [-3.53, 5.34, 32.41], [0.22, 10.62, 32.41], [-5.39, 6.0, 30.46], [2.07, 10.02, 30.42], [-3.5, 5.46, 28.42], [0.13, 10.9, 28.47], [0.7, 11.82, 26.01], [2.09, 9.87, 26.94], [-2.28, 9.3, 36.26], [-4.78, 7.98, 36.3], [2.09, 3.36, 34.4], [-2.91, 7.32, 34.35], [-2.28, 9.3, 32.41], [-4.78, 7.98, 32.41], [2.12, 3.4, 30.44], [-2.77, 7.24, 30.44], [-2.06, 9.27, 28.7], [-4.71, 7.93, 28.67], [2.24, 3.33, 27.18], [-2.29, 8.21, 26.17], [1.47, 7.98, 36.26], [-1.03, 6.66, 36.3], [-0.41, 8.65, 34.4], [0.84, 6.0, 34.35], [1.46, 7.98, 32.41], [-1.03, 6.66, 32.41], [-0.38, 8.69, 30.6], [0.74, 5.97, 30.44], [1.2, 7.98, 28.64], [-1.01, 6.5, 27.94], [0.67, 7.98, 26.01], [0.75, 5.18, 26.2], [0.22, 4.02, 36.26], [-2.28, 2.7, 36.3], [-1.66, 4.69, 34.4], [-0.41, 2.04, 34.35], [0.22, 4.02, 32.41], [-2.28, 2.7, 32.41], [-1.71, 4.67, 30.42], [-0.42, 1.93, 30.48], [0.14, 3.93, 28.6], [-2.23, 2.54, 28.59], [-2.28, 4.95, 26.04], [0.68, 1.56, 26.11]], "relaxed_positions_A": [[-2.34, 4.95, 6.9], [-0.78, 6.6, 7.6], [-2.34, 6.6, 8.54], [-0.78, 4.95, 9.45], [-2.34, 6.6, 10.34], [-0.78, 6.6, 11.23], [-2.34, 4.95, 12.11], [-0.78, 6.6, 13.02], [-2.34, 6.6, 13.98], [-0.78, 4.95, 14.71], [-2.34, 6.6, 16.56], [-0.78, 4.95, 17.29], [-2.34, 4.95, 18.25], [-0.78, 6.6, 19.16], [-2.34, 4.95, 20.06], [-0.78, 4.95, 20.95], [-2.33, 3.31, 21.87], [-0.78, 4.96, 22.79], [-2.34, 4.94, 23.73], [-0.72, 3.32, 24.46], [-2.34, 8.25, 6.9], [-0.78, 9.9, 7.6], [-2.34, 9.9, 8.54], [-0.78, 8.25, 9.45], [-2.34, 9.9, 10.34], [-0.78, 9.9, 11.23], [-2.34, 8.25, 12.11], [-0.78, 9.91, 13.02], [-2.34, 9.91, 13.98], [-0.78, 8.25, 14.71], [-2.34, 9.91, 16.56], [-0.78, 8.25, 17.29], [-2.34, 8.25, 18.25], [-0.78, 9.91, 19.16], [-2.34, 8.25, 20.06], [-0.78, 8.25, 20.95], [-2.34, 6.6, 21.85], [-0.78, 8.25, 22.78], [-2.35, 8.26, 23.63], [-0.81, 6.62, 24.43], [0.78, 1.65, 6.9], [2.34, 3.3, 7.6], [0.78, 3.3, 8.54], [-3.9, 8.25, 9.45], [0.78, 3.3, 10.34], [2.34, 3.3, 11.23], [0.78, 1.65, 12.11], [2.34, 3.3, 13.02], [0.78, 3.3, 13.98], [-3.9, 8.25, 14.71], [0.78, 3.3, 16.56], [-3.9, 8.25, 17.29], [0.78, 1.65, 18.25], [2.34, 3.3, 19.16], [0.78, 1.65, 20.06], [-3.9, 8.25, 20.95], [-5.46, 6.61, 21.86], [-3.9, 8.26, 22.79], [0.79, 1.64, 23.65], [-3.86, 6.6, 24.46], [0.78, 4.95, 6.9], [2.34, 6.6, 7.6], [0.78, 6.6, 8.54], [2.34, 4.95, 9.45], [0.78, 6.6, 10.34], [2.34, 6.6, 11.23], [0.78, 4.95, 12.11], [2.34, 6.6, 13.02], [0.78, 6.6, 13.98], [2.34, 4.95, 14.71], [0.78, 6.6, 16.56], [2.34, 4.95, 17.29], [0.78, 4.95, 18.25], [2.34, 6.6, 19.16], [0.78, 4.96, 20.06], [2.34, 4.96, 20.95], [0.79, 3.3, 21.85], [2.35, 4.96, 22.78], [0.79, 4.96, 23.65], [2.35, 3.33, 24.46], [0.78, 8.25, 6.9], [2.34, 9.9, 7.6], [0.78, 9.9, 8.54], [2.34, 8.25, 9.45], [0.78, 9.9, 10.34], [2.34, 9.9, 11.23], [0.78, 8.25, 12.11], [2.34, 9.91, 13.02], [0.78, 9.91, 13.98], [2.34, 8.25, 14.71], [0.78, 9.91, 16.56], [2.34, 8.25, 17.29], [0.78, 8.25, 18.25], [2.34, 9.91, 19.16], [0.78, 8.25, 20.06], [2.35, 8.26, 20.96], [0.79, 6.61, 21.86], [2.35, 8.25, 22.8], [0.79, 8.25, 23.72], [2.39, 6.6, 24.45], [0.78, 11.55, 6.9], [-3.9, 6.6, 7.6], [-5.47, 6.6, 8.54], [-3.9, 4.95, 9.45], [-5.47, 6.6, 10.34], [-3.9, 6.6, 11.23], [0.78, 11.56, 12.11], [-3.9, 6.6, 13.02], [-5.47, 6.6, 13.98], [-3.9, 4.95, 14.71], [-5.47, 6.6, 16.56], [-3.9, 4.95, 17.29], [0.78, 11.56, 18.25], [-3.9, 6.6, 19.16], [0.78, 11.56, 20.06], [-3.9, 4.95, 20.96], [0.78, 9.91, 21.86], [-3.9, 4.96, 22.81], [0.78, 11.56, 23.72], [2.32, 9.9, 24.44], [3.91, 4.95, 6.9], [5.47, 6.6, 7.6], [3.9, 6.6, 8.54], [-0.78, 11.55, 9.45], [3.9, 6.6, 10.34], [5.46, 6.6, 11.23], [3.9, 4.95, 12.11], [5.47, 6.6, 13.02], [3.9, 6.6, 13.98], [-0.78, 11.56, 14.71], [3.9, 6.6, 16.56], [-0.78, 11.56, 17.29], [3.9, 4.95, 18.25], [5.47, 6.6, 19.16], [3.91, 4.96, 20.06], [-0.77, 11.56, 20.95], [-2.34, 9.91, 21.85], [-0.77, 11.56, 22.79], [3.91, 4.96, 23.63], [-0.79, 9.89, 24.43], [3.91, 8.25, 6.9], [-0.78, 3.3, 7.6], [-2.34, 3.3, 8.54], [-0.78, 1.65, 9.45], [-2.34, 3.3, 10.34], [-0.78, 3.3, 11.23], [3.9, 8.25, 12.11], [-0.78, 3.3, 13.02], [-2.34, 3.3, 13.98], [-0.78, 1.65, 14.71], [-2.34, 3.3, 16.56], [-0.78, 1.65, 17.29], [3.9, 8.25, 18.25], [-0.78, 3.3, 19.16], [3.91, 8.26, 20.06], [-0.78, 1.65, 20.95], [3.91, 6.61, 21.85], [-0.78, 1.66, 22.8], [3.91, 8.28, 23.73], [5.43, 6.6, 24.44], [4.87, 6.59, 36.25], [2.38, 5.27, 36.28], [3.0, 7.26, 34.38], [-2.0, 11.21, 34.34], [4.87, 6.59, 32.4], [2.37, 5.27, 32.39], [2.88, 7.13, 30.67], [4.29, 4.75, 30.36], [5.43, 6.62, 27.67], [2.52, 5.76, 28.45], [3.95, 8.31, 26.04], [3.99, 4.8, 26.28], [-3.87, 5.27, 36.25], [-0.12, 10.55, 36.28], [-5.75, 5.93, 34.38], [1.75, 9.89, 34.34], [-3.87, 5.27, 32.4], [-0.12, 10.55, 32.39], [-5.75, 5.9, 30.32], [1.9, 10.17, 30.22], [-3.89, 6.19, 27.36], [-0.24, 10.62, 28.37], [0.58, 11.61, 25.96], [2.16, 10.02, 27.16], [-2.62, 9.23, 36.25], [-5.12, 7.91, 36.28], [1.75, 3.29, 34.38], [-3.25, 7.25, 34.34], [-2.62, 9.23, 32.4], [-5.12, 7.91, 32.39], [1.85, 3.57, 30.36], [-3.07, 6.48, 30.09], [-2.37, 8.93, 28.96], [-5.02, 8.09, 28.92], [2.11, 3.43, 27.45], [-2.23, 8.34, 26.26], [1.13, 7.91, 36.25], [-1.37, 6.59, 36.28], [-0.75, 8.58, 34.38], [0.5, 5.93, 34.34], [1.12, 7.91, 32.4], [-1.37, 6.59, 32.39], [-0.64, 8.59, 30.72], [0.37, 5.8, 30.3], [0.81, 8.03, 28.67], [-1.18, 6.28, 27.96], [0.73, 8.13, 26.03], [0.82, 5.29, 26.26], [-0.12, 3.95, 36.25], [-2.62, 2.63, 36.28], [-2.0, 4.61, 34.38], [-0.75, 1.97, 34.34], [-0.13, 3.95, 32.4], [-2.62, 2.63, 32.39], [-1.77, 4.28, 29.92], [-0.75, 1.97, 30.54], [-0.7, 3.44, 27.61], [-2.63, 1.82, 28.67], [-2.24, 4.85, 25.96], [0.8, 1.64, 26.12]], "largest_force_eV_per_A": 0.055}, "notes_on_the_results": {"warnings": ["The joined cell has rearranged, moving an atom of Au in CuAu₃ by 1.6 Å, and another search could end elsewhere.", "In the joined cell, through much of the slab of CuAu₃, some distances between neighbours have changed by about 0.6 Å beyond any strain, so it may no longer have the structure that is named."]}, "run_times": ["structure search with the learned potential PET-MAD and D3 (220 atoms): 331 s on 16 vCPUs (AMD EPYC).", "r²SCAN+rVV10 relaxation of a slab in our DFT code, 4 runs (60 to 220 atoms): 75 to 3,913 s each on 16 vCPUs (Intel Xeon).", "r²SCAN+rVV10 single point of a slab in our DFT code, 2 runs (220 atoms): 287 to 422 s each on 60 vCPUs (Intel Xeon).", "r²SCAN+rVV10 relaxation of a slab in our DFT code (160 atoms): 766 s on 16 vCPUs (Intel Xeon).", "r²SCAN+rVV10 single point of a slab in our DFT code (160 atoms): 1,160 s on 16 vCPUs (Intel Xeon).", "r²SCAN+rVV10 single point of a slab in our DFT code, 2 runs (60 atoms): 53 to 185 s each on 16 vCPUs (Intel Xeon)."]}